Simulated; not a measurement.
{"material": "amorphous SiO₂/largely crystalline HfO₂ with an oxide layer of 75% Ba and 25% Ag", "family": "dipole layers between amorphous silica and largely crystalline hafnia", "design": {"dopant": "Ba", "codopant": "Ag", "share": 25}, "added_cations_1e14_per_cm2": {"Ag": 1.81, "Ba": 5.44}, "method": "Learned potentials made this structure. NEP89 quenched the two films, and PET-MAD relaxed them, and then, with every mass set to 25 u, melted the middle of the stack at 5000 K, held it at 3200 K for 4.5 ps, cooled it to 1400 K in 9 ps and then to 100 K, and relaxed it. r²SCAN at 500 eV (PAW, Γ point, dipole correction) then relaxed it for up to 12 steps, towards 0.12 eV/Å. Atoms tagged 0 stayed where the potentials put them, and those tagged 2 moved as one body. The undoped stacks' and crystalline oxides' values were calculated beforehand in the DFT code, with the same PAW files. A threshold shift is the vacuum step of a blank, which is the same stack with a layer of HfO₂, less this stack's.", "check_against_measurements": "This method missed its check: for six elements, differences between mean shifts were 0.32 V off, where 0.25 was allowed and predicting no change gives 0.44. That supports a large change's direction, and not its size. The other quantities are unchecked. No measured shift was compared for Ag. No measured shift was compared for Ba.", "limits": "There is no silicon channel, gate metal or fixed charge, and the layer was put at the interface by hand. The potentials have no explicit long-range electrostatics. PET-MAD's energies favour large dipoles more than r²SCAN's do, so it probably exaggerates differences between layers. The slab's free faces can set its gap. The melt's height is fixed by an assumed volume for each oxide, which the added thickness mostly repeats.", "note": "This is one small glass. Its step scatters from glass to glass by 0.6 to 1.2 V, depending on the layer, so only the mean of many is a prediction. A state's shares are as the DFT code divides it among the atoms, and another division would give other shares.", "zero_of_the_shifts": "The blank only adds HfO₂ to HfO₂, which should shift nothing, yet its vacuum step lies 0.26 ± 0.05 V from that of the stack with no layer, for an unknown cause. So the zero of these shifts is unsure by about that much, and those from the blank were mostly more negative than the measured ones.", "threshold_shift_of_all_cells_V": {"mean": -1.365, "standard_error": 0.095, "cells": 126, "mean_from_the_stack_with_no_layer": -1.102}, "r2SCAN": {"vacuum_step_hafnia_less_silica_eV": 0.577, "slab_gap_eV": 2.221, "highest_filled_state_shares": {"Si": 0.0, "O": 0.5, "Hf": 0.04, "Ag": 0.45, "Ba": 0.01}, "lowest_empty_state_shares": {"Si": 0.12, "O": 0.5, "Hf": 0.0, "Ag": 0.37, "Ba": 0.01}, "threshold_shift_V": -1.981, "largest_force_left_eV_per_angstrom": 0.76, "dopants": {"Ag": {"effective_coordination_number": 3.02, "oxygen_bond_angstrom": 2.338, "share_of_its_oxygens_on_Si": 0.43, "share_of_its_oxygens_on_Hf": 0.57}, "Ba": {"effective_coordination_number": 5.04, "oxygen_bond_angstrom": 2.684, "share_of_its_oxygens_on_Si": 0.32, "share_of_its_oxygens_on_Hf": 0.72}}, "Si_O_Si_bridges": 44, "oxygens_on_one_Si": 8, "O_O_bonds": 0}, "structure_from_the_learned_potentials": {"cell_angstrom": [10.5, 10.5, 29.0], "elements": "Si O Si O O Si Si O Si O O O O Si O Si O O O O Si O Si O O Si Si Si O O O O Si O O Si O O O Si O O O Si O Si O O O O O O O Si Si O O O O O O O Si Si Si O Si O O Si O O O Hf O O O Hf Hf O Hf O O O O O O O O O O Hf O O O Hf O O O Hf O O O O O Hf O O O Hf O Hf O Hf Hf O Hf O O O O O Hf Hf O Hf Hf O O O Hf O Hf Hf O O Hf O O O Hf O Hf Hf Ag Ba O O O Ba O O Ba Ba Ba Ba Ag O O", "tags": "000011000110111111111010000111101010110101001101010011001110000000001100122111212212122122211111112122112221221221221211122211112212211221222111111111111111111", "positions_angstrom": [[4.75, 7.036, 8.445], [2.42, 5.132, 5.699], [0.911, 1.338, 5.964], [9.968, 1.146, 5.195], [8.646, 0.45, 12.09], [7.353, 5.638, 9.088], [4.015, 5.354, 6.076], [6.361, 6.863, 8.655], [9.177, 10.267, 5.628], [4.351, 1.274, 12.963], [5.88, 3.047, 11.837], [8.077, 5.046, 7.797], [1.709, 3.88, 13.136], [5.199, 2.646, 13.286], [8.364, 6.275, 10.167], [4.57, 10.187, 12.57], [3.337, 4.54, 10.012], [7.937, 8.805, 10.714], [6.121, 10.053, 12.061], [2.111, 8.962, 9.177], [1.914, 4.708, 9.305], [4.184, 5.686, 7.685], [3.607, 9.427, 9.705], [8.884, 2.545, 7.909], [4.571, 6.675, 5.288], [6.017, 2.934, 6.051], [1.333, 4.062, 6.292], [6.882, 2.996, 10.596], [3.536, 9.887, 11.269], [8.088, 8.667, 13.329], [4.429, 0.294, 9.048], [9.097, 10.41, 7.268], [0.524, 3.787, 12.019], [2.568, 8.235, 5.307], [4.218, 3.945, 13.536], [8.727, 3.839, 6.936], [4.179, 9.133, 13.67], [6.629, 1.589, 9.758], [7.56, 3.459, 5.847], [7.68, 9.634, 12.106], [10.188, 4.301, 6.299], [6.586, 4.412, 9.837], [1.618, 2.688, 5.458], [0.97, 7.788, 8.66], [1.508, 6.296, 8.958], [9.384, 1.555, 11.178], [4.386, 8.223, 7.384], [8.427, 2.855, 10.963], [6.209, 0.022, 7.303], [9.726, 0.87, 9.734], [0.701, 8.116, 7.126], [10.209, 9.089, 5.107], [0.176, 2.166, 11.929], [2.8, 4.574, 14.152], [6.171, 10.5, 5.673], [0.667, 1.459, 7.563], [10.046, 8.151, 9.281], [2.961, 6.154, 13.93], [4.325, 7.879, 9.802], [5.818, 1.536, 5.212], [7.659, 10.104, 5.098], [1.819, 3.884, 7.814], [4.148, 8.184, 5.762], [5.887, 1.155, 8.413], [1.2, 8.951, 5.821], [4.926, 4.071, 5.659], [9.696, 1.158, 8.153], [5.078, 9.391, 5.172], [0.817, 4.213, 10.449], [9.1, 7.704, 10.479], [1.77, 10.483, 5.833], [5.759, 2.565, 7.622], [4.289, 7.772, 19.499], [4.246, 2.498, 23.478], [0.246, 9.502, 21.89], [1.614, 4.225, 20.166], [6.767, 7.799, 20.27], [7.934, 8.155, 18.436], [6.912, 7.748, 22.375], [0.35, 9.794, 14.981], [4.249, 5.997, 23.477], [3.103, 0.749, 23.9], [1.287, 2.522, 17.968], [5.545, 7.746, 23.848], [10.038, 7.038, 14.561], [0.248, 6.0, 21.89], [5.496, 9.501, 21.892], [8.206, 0.18, 15.599], [0.293, 4.248, 23.845], [8.022, 2.498, 22.086], [8.024, 5.998, 22.085], [2.582, 0.857, 18.418], [4.064, 0.49, 19.75], [6.422, 2.672, 18.062], [6.571, 0.727, 20.285], [5.508, 6.126, 19.633], [9.123, 2.246, 18.683], [1.136, 0.828, 20.204], [8.352, 4.248, 23.898], [7.973, 3.923, 18.541], [5.494, 2.499, 21.891], [3.104, 7.749, 23.899], [3.737, 2.704, 18.624], [1.468, 7.725, 20.3], [0.243, 2.497, 21.887], [9.498, 2.497, 23.474], [3.102, 4.249, 23.902], [6.236, 9.238, 18.046], [5.544, 4.247, 23.847], [9.5, 9.497, 23.478], [6.405, 4.174, 20.206], [9.497, 5.997, 23.475], [0.296, 0.749, 23.847], [2.652, 4.22, 17.785], [1.661, 4.248, 22.374], [2.774, 9.499, 22.088], [9.084, 9.038, 15.133], [5.496, 5.998, 21.89], [3.488, 0.051, 16.953], [1.358, 9.683, 18.223], [9.54, 4.511, 19.761], [8.354, 0.75, 23.902], [4.248, 9.498, 23.476], [6.911, 0.748, 22.376], [6.172, 2.584, 14.512], [5.366, 9.445, 19.801], [8.947, 6.318, 13.162], [4.243, 5.379, 18.179], [2.771, 2.499, 22.089], [2.775, 5.997, 22.088], [5.413, 2.288, 19.733], [5.544, 0.75, 23.849], [1.661, 0.748, 22.373], [0.471, 6.006, 19.749], [2.715, 4.154, 15.735], [8.023, 9.499, 22.094], [1.663, 7.748, 22.374], [7.03, 6.014, 18.339], [8.354, 7.746, 23.901], [0.295, 7.75, 23.846], [6.91, 4.248, 22.374], [8.958, 9.79, 18.934], [0.17, 9.326, 19.727], [0.191, 2.678, 19.741], [9.922, 5.899, 16.555], [1.614, 8.444, 13.366], [7.06, 5.926, 13.501], [9.983, 7.441, 11.778], [9.639, 7.41, 19.327], [5.845, 0.67, 16.237], [8.508, 4.174, 16.671], [8.458, 7.827, 16.583], [6.235, 4.938, 15.8], [9.899, 1.883, 16.053], [2.953, 7.994, 17.245], [4.946, 6.24, 12.166], [3.652, 2.375, 10.114], [9.804, 4.619, 12.639], [1.333, 5.772, 17.914]]}, "structure_after_r2SCAN": {"cell_angstrom": [10.5, 10.5, 29.0], "elements": "Si O Si O O Si Si O Si O O O O Si O Si O O O O Si O Si O O Si Si Si O O O O Si O O Si O O O Si O O O Si O Si O O O O O O O Si Si O O O O O O O Si Si Si O Si O O Si O O O Hf O O O Hf Hf O Hf O O O O O O O O O O Hf O O O Hf O O O Hf O O O O O Hf O O O Hf O Hf O Hf Hf O Hf O O O O O Hf Hf O Hf Hf O O O Hf O Hf Hf O O Hf O O O Hf O Hf Hf Ag Ba O O O Ba O O Ba Ba Ba Ba Ag O O", "tags": "000011000110111111111010000111101010110101001101010011001110000000001100122111212212122122211111112122112221221221221211122211112212211221222111111111111111111", "positions_angstrom": [[4.75, 7.036, 8.445], [2.42, 5.132, 5.699], [0.911, 1.338, 5.964], [9.968, 1.146, 5.195], [8.557, 0.292, 12.119], [7.331, 5.606, 9.11], [4.015, 5.354, 6.076], [6.361, 6.863, 8.655], [9.177, 10.267, 5.628], [4.29, 0.967, 13.12], [5.638, 2.836, 11.776], [8.077, 5.046, 7.797], [1.786, 3.783, 12.815], [5.165, 2.355, 13.31], [8.374, 6.242, 10.166], [4.479, 9.972, 12.46], [3.278, 4.61, 10.044], [7.92, 8.796, 10.576], [6.025, 9.934, 11.942], [2.108, 8.967, 9.093], [1.874, 4.698, 9.289], [4.184, 5.686, 7.685], [3.592, 9.442, 9.623], [8.884, 2.545, 7.909], [4.571, 6.675, 5.288], [6.017, 2.934, 6.051], [1.333, 4.062, 6.292], [6.772, 2.935, 10.649], [3.46, 9.978, 11.144], [7.86, 8.353, 13.12], [4.42, 0.291, 8.966], [9.097, 10.41, 7.268], [0.478, 3.656, 11.885], [2.568, 8.235, 5.307], [4.107, 3.547, 13.736], [8.727, 3.839, 6.936], [4.06, 8.752, 13.367], [6.63, 1.56, 9.746], [7.56, 3.459, 5.847], [7.569, 9.479, 12.018], [10.188, 4.301, 6.299], [6.585, 4.359, 9.868], [1.618, 2.688, 5.458], [0.97, 7.788, 8.66], [1.462, 6.283, 8.953], [9.252, 1.436, 11.207], [4.386, 8.223, 7.384], [8.276, 2.736, 11.139], [6.209, 0.022, 7.303], [9.613, 0.841, 9.728], [0.701, 8.116, 7.126], [10.209, 9.089, 5.107], [0.096, 2.043, 11.87], [2.614, 4.146, 14.206], [6.171, 10.5, 5.673], [0.667, 1.459, 7.563], [10.05, 8.148, 9.262], [2.894, 5.745, 14.376], [4.298, 7.886, 9.784], [5.818, 1.536, 5.212], [7.659, 10.104, 5.098], [1.819, 3.884, 7.814], [4.148, 8.184, 5.762], [5.887, 1.155, 8.413], [1.2, 8.951, 5.821], [4.926, 4.071, 5.659], [9.696, 1.158, 8.153], [5.078, 9.391, 5.172], [0.742, 4.072, 10.31], [9.102, 7.698, 10.451], [1.77, 10.483, 5.833], [5.759, 2.565, 7.622], [3.44, 6.805, 19.329], [3.344, 1.524, 23.158], [-0.656, 8.528, 21.57], [0.749, 3.219, 19.793], [5.934, 6.879, 19.959], [7.04, 7.22, 18.131], [6.01, 6.774, 22.055], [-0.532, 9.56, 15.13], [3.347, 5.023, 23.157], [2.201, -0.225, 23.58], [0.397, 1.55, 17.597], [4.643, 6.772, 23.527], [9.661, 6.757, 14.53], [-0.654, 5.026, 21.569], [4.594, 8.527, 21.571], [7.184, -0.485, 15.267], [-0.609, 3.274, 23.524], [7.12, 1.524, 21.766], [7.122, 5.024, 21.764], [1.625, -0.173, 17.856], [3.151, -0.566, 19.145], [5.602, 1.742, 17.803], [5.643, -0.228, 19.951], [4.645, 5.176, 19.43], [8.236, 1.362, 18.308], [0.24, -0.172, 19.805], [7.45, 3.274, 23.577], [7.106, 3.049, 18.322], [4.592, 1.525, 21.571], [2.202, 6.775, 23.579], [2.898, 1.626, 18.152], [0.574, 6.731, 19.969], [-0.659, 1.523, 21.567], [8.596, 1.523, 23.154], [2.2, 3.275, 23.582], [5.316, 8.279, 17.697], [4.642, 3.273, 23.527], [8.598, 8.523, 23.158], [5.543, 3.214, 19.916], [8.595, 5.023, 23.154], [-0.606, -0.225, 23.526], [1.769, 3.21, 17.579], [0.759, 3.274, 22.054], [1.872, 8.525, 21.767], [8.354, 8.522, 15.148], [4.594, 5.024, 21.57], [2.456, -0.894, 16.278], [0.543, 8.61, 17.862], [8.651, 3.517, 19.572], [7.452, -0.224, 23.582], [3.346, 8.524, 23.156], [6.009, -0.226, 22.056], [6.302, 2.27, 14.369], [4.499, 8.504, 19.487], [8.778, 6.151, 12.93], [3.272, 4.385, 18.185], [1.869, 1.525, 21.769], [1.873, 5.023, 21.767], [4.521, 1.334, 19.387], [4.642, -0.224, 23.529], [0.759, -0.226, 22.052], [-0.454, 5.021, 19.446], [2.084, 3.398, 15.556], [7.121, 8.525, 21.773], [0.761, 6.774, 22.053], [6.113, 5.121, 18.063], [7.452, 6.772, 23.581], [-0.607, 6.776, 23.525], [6.008, 3.274, 22.053], [8.153, 8.826, 18.486], [-0.663, 8.347, 19.371], [-0.696, 1.676, 19.391], [9.297, 5.168, 16.037], [1.316, 8.488, 14.03], [6.898, 5.656, 13.076], [9.951, 7.411, 11.764], [8.75, 6.421, 18.951], [4.914, -0.062, 15.998], [7.867, 3.595, 16.595], [7.475, 7.013, 16.211], [6.023, 4.817, 15.458], [8.806, 1.412, 15.576], [2.139, 6.727, 17.198], [4.565, 6.173, 12.253], [3.578, 2.414, 10.254], [9.803, 4.512, 12.528], [0.447, 4.783, 17.631]]}, "run_times": ["melt and quench of 2 cells with the learned potential PET-MAD, 64 runs (159 atoms): 2,078 to 5,082 s each on 4 vCPUs (AMD EPYC, Intel Xeon).", "r²SCAN relaxation, 126 runs (159 atoms): 127 to 819 s each on 16 vCPUs (AMD EPYC, Intel Xeon).", "HSE06 single point, 4 runs (159 atoms): 568 to 1,014 s each on 16 vCPUs (AMD EPYC, Intel Xeon)."]}